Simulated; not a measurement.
{"formula": "La2Pd2O7", "space_group": "Fd-3m", "property": "refractive index and optical absorption", "method": {"name": "r²SCAN by independent particles, moved to HSE06's gap, without excitons, local fields, phonons or spin–orbit coupling", "program": "dft", "known_error": "In our tests on 54 crystals with direct gaps over 1.2 eV, it missed the refractive index measured below the gap by 3% on average, while Abbe numbers were about a quarter too high, and absorption near the edge was often only half the measured."}, "notes": ["The onsets share the error of HSE06's gap. We have no test on such crystals, and in our tests on nine compounds of Pd, Pt or Ir without moments, none an oxide, fluoride or chloride, HSE06 missed the measured gap by 0.3 eV on average, either way.", "Coordinates of k are in the reciprocal axes of the conventional cell."], "caution": "Some of these results are doubtful; see the notes after them.", "values": {"refractive_index_at_long_wavelengths": 2.64, "electronic_permittivity": 6.98, "refractive_index_at_589_nm": 2.9, "abbe_number": null, "onset_of_direct_absorption_at_1_per_μm_eV": 2.67, "onset_above_band_gap_eV": 0.63, "onset_of_direct_absorption_at_10_per_μm_eV": 3.08, "direct_absorption_at_589_nm_per_μm": 0, "efficiency_of_an_ideal_solar_cell_0.5_μm_thick_by_direct_absorption_percent": 7.1}, "structure": {"origin_choice": 2, "cell": {"a": 10.509}, "sites": [["La", "16c", 0, 0, 0], ["Pd", "16d", 0.5, 0.5, 0.5], ["O", "8a", 0.125, 0.125, 0.125], ["O", "48f", 0.42, 0.125, 0.125]], "relaxed_in": "r²SCAN", "starting_structure": "a calculated one from the Alexandria database"}, "ground_state": {"method": "r²SCAN", "program": "dft", "energy_above_hull_meV_per_atom": 0, "magnetic_order": "none"}, "notes_on_the_results": {"notes": ["Every transition is moved up by 1.32 eV, which makes the least direct gap 2.53 eV, as in HSE06. The band gap in HSE06 is 2.04 eV, and without phonons nothing is absorbed between the two.", "The transition across r²SCAN's least direct gap, at a point near k = (0.38, 0, 0), is forbidden or nearly so: its Kane energy 2|p|²/m is under 0.01 eV. The first transition at that point whose mean Kane energy is 1 eV or more lies 1.20 eV higher.", "Up to 10 eV, the mean ε₂, smoothed, has peaks of 13 at 3.7 eV, 10 at 5.0 eV and 3.2 at 8.8 eV.", "The index rises by 0.2948 from 656 to 486 nm, for an Abbe number of 6.4, which doesn't count, since the crystal absorbs at or near those wavelengths.", "Sunlight (AM1.5G) offers 13.6 mA/cm² above the band gap of 2.04 eV, of which a film 500 nm thick on a mirror, with no reflection at its front, absorbs 4.5 by direct transitions. With only the radiative loss of a perfect absorber with that gap, a film's efficiency would be 7.1%. With so indirect a gap a real film also absorbs with a phonon's help, as silicon does, and could be far more efficient. That is as uncertain as the absorption near the edge.", "The shift exceeds the gap that it corrects, so the strength of the absorption near the edge is uncertain. r²SCAN misplaces the f levels of La, so the transitions from or to them are unreliable.", "The remaining notes are on the crystal's structure and ground state.", "In our tests on compounds of Rh, Ir, Pd, Pt or Au with oxygen or a halogen, so narrow a gap in r²SCAN was typically 45 to 65% narrower than HSE06's, which may itself be too wide."]}, "run_times": {"this_property": ["HSE06 single point with band energies (22 atoms, 4×4×4 k-mesh, bands at 1 k-point): 47 s on 16 vCPUs (AMD EPYC).", "r²SCAN single point with independent-particle optics, 2 runs (22 atoms, 5×5×5 k-mesh): 18 s (1 k-point for the optics, 97 empty bands) and 4.8 min (132 empty bands) on 4 vCPUs (AMD EPYC).", "Together these used 33 vCPU-minutes."]}}